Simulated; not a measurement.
{"formula": "CaGeO3", "space_group": "Pnma", "property": "relaxed structure and ground state", "method": {"name": "LAK", "program": "VASP 6.6.1", "in_general": "The crystal is relaxed with density functional theory in VASP, a plane-wave PAW code, using LAK, a meta-GGA functional, with spin. DFT starts from a learned potential's guess (PET-MAD or PET-OMat) where that lies near the starting structure, and from the starting structure too where the guess goes far. A few collinear magnetic orders are tried wherever a moment survives, and the relaxation keeps the starting symmetry unless such an order lowers it. All this is at 0 K, for perfectly ordered crystals, without zero-point energy, spin–orbit coupling, a Hubbard U or long-range dispersion forces. VASP gives the energies, forces and stresses, and our own optimiser moves the atoms and the cell, with the stress corrected for the finite cutoff."}, "values": {"volume_Å3_per_atom": 10.57, "density_g_per_cm3": 5.05, "formation_energy_eV_per_atom": -2.454, "band_gap_eV": 2.98, "least_direct_gap_eV": 3.05, "magnetic_order": "none"}, "structure": {"cell": {"a": 5.329, "b": 7.492, "c": 5.297}, "sites": [["Ca", "4c", 0.0368, 0.25, 0.4924], ["Ge", "4a", 0, 0, 0], ["O", "4c", 0.4861, 0.25, 0.5705], ["O", "8d", 0.2144, 0.5368, 0.7131]], "relaxed_in": "LAK", "starting_structure": "a calculated one from the Materials Project", "before_relaxation": {"space_group": "Pnma", "cell": {"a": 5.374, "b": 7.553, "c": 5.332}, "sites": [["Ca", "4c", 0.0399, 0.25, 0.4917], ["Ge", "4a", 0, 0, 0], ["O", "4c", 0.484, 0.25, 0.5737], ["O", "8d", 0.2121, 0.5384, 0.7104]]}}, "notes_on_the_results": {"notes": ["Relaxed CaGeO₃: space group Pnma, 20 atoms in the primitive cell, 10.57 Å³ per atom, 5.05 g/cm³", "Neighbours: Ca has 10 O (8 at 2.33 to 2.62 and 2 at 2.96 to 2.99 Å) [2 more O at 3.16 Å]. Ge has 6 O (4 at 1.91 and 2 at 1.92 Å) [GeO₆ octahedron]. O1 has 2 Ge at 1.91 Å (157° apart) and 4 Ca (2 at 2.33 to 2.43 and 2 at 2.96 to 2.99 Å). O2 has 2 Ge at 1.91 and 1.92 Å (157° apart) and 3 Ca (1 at 2.35, 1 at 2.55 and 1 at 2.62 Å). The shortest Ca–Ge distance is 3.10 Å, Ca–Ca 3.70 Å and Ge–Ge 3.75 Å.", "Formation energy: −2.454 eV per atom, from fcc Ca (space group Fm-3m), Ge (space group Fd-3m) and O₂ molecules.", "Magnetism: no moments survive from a start with parallel spins.", "Band gap (LAK): 2.98 eV, indirect, from the zone-boundary point k = (0.5, 0, 0.5) to Γ. The least direct gap is 3.05 eV, at Γ. Here k is in the reciprocal axes of the conventional cell."]}, "run_times": {"this_calculation": ["VASP, LAK single point, 2 runs (20 atoms): 7.1 min (24 k-points, spin-polarised, light settings) and 8.1 min (96 k-points) on 4 vCPUs (AMD EPYC).", "The learned potential PET-OMat, finite-difference Hessian to precondition DFT's relaxation (20 atoms): 8 s on 4 vCPUs (Intel Xeon).", "VASP, LAK relaxation (20 atoms, 24 k-points, 3 steps): 4.0 min on 16 vCPUs (AMD EPYC).", "VASP, LAK single point with band energies (20 atoms, 54 k-points, bands at 87 k-points): 8.4 min on 16 vCPUs (AMD EPYC).", "Together these used 4.3 vCPU-hours."]}}